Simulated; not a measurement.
{"formula": "Pb(SCN)2", "space_group": "C2/c", "property": "spin–orbit splittings at the band edges", "method": {"name": "r²SCAN with spin–orbit coupling", "program": "dft", "known_error": "In our tests on 11 semiconductors with no atom heavier than tellurium, r²SCAN's split-off energies were typically 5% under the measured ones (in Carrier and Wei, arXiv:cond-mat/0403409), while its gaps are usually too narrow, and its spin splittings have had only one test against measurement (Sakano et al., arXiv:1205.3005)."}, "notes": ["The bands, and so the gap, were made self-consistent with spin–orbit coupling, with no atom moved.", "The crystal has an inversion, which with time reversal keeps every level twofold, so no band's spins are split.", "Coordinates of k are in the reciprocal axes of the conventional cell.", "The remaining notes are on the crystal's structure and ground state.", "The gap in r²SCAN+rVV10 is typically 20 to 30% too narrow, by our tests.", "With spin–orbit coupling a gap in r²SCAN+rVV10 is usually too narrow, so it needn't be nearer the real one than the gap without."], "structure": {"cell": {"a": 9.692, "b": 6.537, "c": 8.105, "beta": 91.86}, "sites": [["Pb", "4e", 0, 0.0987, 0.25], ["C", "8f", 0.1191, 0.3643, 0.8973], ["N", "8f", 0.0568, 0.2215, 0.9438], ["S", "8f", 0.2063, 0.4422, 0.3309]], "relaxed_in": "r²SCAN+rVV10", "starting_structure": "a measured one from the Crystallography Open Database"}, "values": {"r²SCAN_gap_without_the_coupling_eV": 2.88, "r²SCAN_gap_with_the_coupling_eV": 2.46, "valence_top_at": "near k = (1, 0.19, 0)", "conduction_bottom_at": "near k = (0, 0.62, 0)", "valence_spin_splitting_meV": 0, "valence_spin_splitting_coefficient_α_eV_Å": 0, "conduction_spin_splitting_meV": 0, "conduction_spin_splitting_coefficient_α_eV_Å": 0}, "ground_state": {"method": "r²SCAN+rVV10", "program": "dft", "energy_above_hull_meV_per_atom": 250, "magnetic_order": "none"}, "notes_on_the_results": {"notes": ["Without the coupling, neither edge is a threefold level that lies clear of the other bands, so no split-off energy is given."]}, "run_times": {"this_property": ["r²SCAN single point, 2 runs (14 atoms): 9 s (48 k-points) and 15 s (144 k-points) on 4 vCPUs (AMD EPYC).", "r²SCAN single point with band energies, 2 runs (14 atoms, 48 k-points): 8 s (bands at 88 k-points) and 8 s (bands at 53 k-points) on 16 vCPUs (AMD EPYC).", "r²SCAN single point with band energies, 2 runs (14 atoms, 48 k-points, bands at 30 k-points): 9 to 13 s each on 4 vCPUs (AMD EPYC).", "r²SCAN+SOC single point with band energies (14 atoms, 48 k-points, with a search for the band edges over many further k-points): 8 s on 16 vCPUs (AMD EPYC).", "Together these used 9.5 vCPU-minutes."]}}